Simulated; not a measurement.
{"formula": "MgCd7Te8", "space_group": "F-43m", "property": "point defect", "of": {"defect": "Mg vacancy"}, "method": {"name": "r²SCAN+rVV10 supercell at one k-point, searched from several starting structures in PBEsol, corrected for its size, and set against HSE06's band edges", "program": "VASP 6.6.1, with our DFT code for the band edges and the permittivity, and pydefect 0.10.1 for the correction", "known_error": "This sort of defect wasn't checked systematically, but donors' levels deeper than 0.1 eV were 0.4 eV from measured ones on average, and anion vacancies' 0.6 eV, and localised holes were up to 0.8 eV too deep; formation energies were 0.5 eV off for Schottky and Frenkel pairs, nearly all in halides, and a like calculation of neutral oxygen vacancies was 0.8 eV off."}, "notes": ["Charges from +4 to −2 were calculated, in a supercell of 64 atoms whose images lie 13.0 Å apart. There, at one mean-value k-point, away from Γ, VASP relaxed 23 defect structures with PBEsol, and then, with r²SCAN+rVV10, the best at each charge that the defect held. A relaxation stops, often at its first step in the second functional, once it is predicted to gain under 4 meV more in the first or 8 meV in the second, and that gain is counted. One that runs out of steps may have up to 50 meV left. The size correction (after Kumagai and Oba) uses a static permittivity of 9.9.", "The remaining notes are on the crystal's structure and ground state.", "The gap in r²SCAN+rVV10 is typically 20 to 30% too narrow, by our tests.", "With spin–orbit coupling a gap in r²SCAN+rVV10 is usually too narrow, so it needn't be nearer the real one than the gap without."], "caution": "Some of these results are doubtful; see the notes after them.", "values": {"host_band_gap_eV": 1.76, "stable_charges": [0, -1, -2], "further_charges_may_be_stable": true, "transition_levels": [{"charges": "0/-1", "above_valence_band_eV": null, "below_conduction_band_eV": null}, {"charges": "-1/-2", "above_valence_band_eV": 0.7, "below_conduction_band_eV": 1.06, "kind": "hole localised at the defect"}], "formation_energy_with_fermi_level_at_valence_band_top_eV": {"+1": 2.73, "0": 2.07, "-1": 2.24, "-2": 2.94}, "formation_energy_with_fermi_level_in_mid_gap_eV": 1.18, "growth_for_these_energies": {"favours_the_defect": "most", "chemical_potentials_from_elements_at_0_K_eV": {"Mg": -1.97}, "in_equilibrium_with": ["solid MgTe from the Materials Project", "solid MgTe₂ from the Materials Project"]}, "opposite_growth": {"chemical_potentials_from_elements_at_0_K_eV": {"Mg": -1.02}, "in_equilibrium_with": ["elemental Cd", "solid CdTe from the Materials Project", "solid MgTe from the Materials Project"], "adds_to_formation_energy_eV": 0.94}, "unpaired_electrons": {"0": 0, "-1": 1, "-2": 0}, "capture_of_a_carrier": {"charge_before": -1, "captures": "electron", "zero_phonon_line_eV": 1.06, "relaxation_energy_eV": 0.31, "mean_phonon_energy_meV": 11, "huang_rhys_factor": 27.9, "classical_barrier_to_nonradiative_capture_eV": 0.45, "emission_peak_if_radiative_eV": 0.75, "emission_width_at_300_K_eV": 0.3}}, "structure": {"cell": {"a": 13.013}, "sites": [["Mg", "4a", 0, 0, 0], ["Cd", "4b", 0.5, 0.5, 0.5], ["Cd", "24g", 0.0007, 0.25, 0.25], ["Te", "16e", 0.1236, 0.1236, 0.1236], ["Te", "16e", 0.625, 0.625, 0.625]], "relaxed_in": "r²SCAN+rVV10", "starting_structure": "an ordered model of a disordered alloy, made by putting other elements into a structure from the Materials Project or the Crystallography Open Database and relaxing it with the learned potential PET-OMat"}, "ground_state": {"method": "r²SCAN+rVV10", "program": "our DFT code", "energy_above_hull_meV_per_atom": 1, "magnetic_order": "none"}, "notes_on_the_results": {"notes": ["Aligned by the mean electrostatic potential, HSE06's valence-band top lies 0.23 eV below r²SCAN+rVV10's, and its conduction-band bottom 0.17 eV above r²SCAN+rVV10's, whose gap is 1.36 eV with the supercell's settings. These values leave out spin–orbit coupling, which narrows the ground state's gap by 0.26 eV. Unless it is said below, a deep level stays put while those edges move, so its depth changes by that edge's shift.", "The level (0/−1) isn't settled, since if the localised hole comes out too deep, it comes out too near the valence band. The crossing (0/−2) doesn't depend on that, and lies 0.44 eV above the valence-band top. At the level (−1/−2) the hole is localised on a single Te (one with 3 Cd neighbours). Its energy is taken from the orbital that it empties, in the distorted cell with that orbital filled, since r²SCAN would spread it out, and moves with the valence-band top from r²SCAN to HSE06.", "At a charge of −2, its 4 nearest Te (at first 2.79 Å away) move about 0.3 Å inwards. At a charge of 0, one Te atom nearby moves 1.0 Å towards the site, and then has 1 Te at 2.85 Å and 2 Cd at 2.87 Å, while one other Te atom moves 0.7 Å towards the site. At a charge of −1 the defect has the localised hole. 56% of its orbital is on one Te. The Te's 3 bonds to Cd, of 2.78 Å, lengthen by 0.06 Å. The Te moves 0.43 Å relative to those neighbours.", "These energies put the crystal 1 meV per atom above its competing phases of other formulas, which is within the functional's error, so it is taken as level with them, which narrows the chemical potentials' range or fixes them.", "At a charge of −1 the defect can capture an electron from the conduction-band bottom, which frees 1.06 eV. The atoms then move, by 6.9 amu^½ Å in mass-weighted distance, and give 0.31 eV to phonons, so the emission peaks at 0.75 eV. Of that relaxation, 0.06 eV is the correction for the cell's size, mostly for the ions' polarisation beyond it. The motion and its forces are only those within the cell. By the forces that set off that motion, the phonons' mean energy is 11 meV, and so the Huang–Rhys factor is 28. That makes the band 0.14 eV wide at half its height in the cold, and 0.30 eV at 300 K. The two states' parabolas cross 0.45 eV up, which is the classical barrier to capture without light. Any error in HSE06's gap passes into these energies. Stiff modes rule the phonons' mean energy, so the Huang–Rhys factor is a lower bound. In our tests in GaN, this method's emission peaks were 0.15 to 0.9 eV too low.", "At a charge of 0 or above, the vacancy's holes can bond the anions around it in many ways. So further starting structures brought those anions together, or moved one towards the empty site. The most promising new structures, if any, were also relaxed in r²SCAN+rVV10, and count where it finds them clearly lower. A still lower one isn't ruled out. At a charge of +2, r²SCAN+rVV10's own state would be stable. It is left out, since this method can't put a further hole's energy on the same footing as the trapped first one's, so the defect may well turn positive.", "These further numbers aren't settled. A state at a charge of +2 isn't counted, since this method can't put a further, loosely held hole on the same footing as the trapped first one. If it is counted, then by r²SCAN+rVV10's own states, at +4, +3, +2, +1, 0, −1 and −2, without the trapped one, (+2/0) lies 0.14 eV above the valence-band top.", "With the Fermi level at the valence-band top, Cd on Mg's site and a distant vacancy of Cd together cost 0.5 eV less, so there this vacancy may turn into such a pair.", "These numbers aren't settled, and are only for information. Counted from the valence-band top, the runs put the level (0/−1) at 0.17 eV.", "With the Fermi level less than 0.29 eV below the conduction-band bottom its energy is below zero, so it would form until it had pushed the Fermi level back.", "The charge −1 is stable by only 0.27 eV, which is within this method's error, so it may not be stable at all. Only the nearest neighbours are listed, so longer bonds may be left out.", "The remaining notes are on the crystal's structure and ground state.", "The ground state's band edges weren't searched for again with spin–orbit coupling, so its gap with that may be too wide."]}, "run_times": {"this_property": ["Our DFT code, r²SCAN single point, 2 runs (16 atoms): 9 s (16 k-points) and 15 s (4×4×4 k-mesh) on 4 vCPUs (AMD EPYC).", "Our DFT code, r²SCAN single point with band energies, 3 runs (16 atoms): from 10 s (16 k-points, bands at 2 k-points) to 31 s (16 k-points, bands at 22 k-points) on 4 vCPUs, summing to 62 s.", "Our DFT code, HSE06 single point (16 atoms, 3×3×3 k-mesh): 90 s on 16 vCPUs (AMD EPYC).", "Our DFT code, r²SCAN DFPT Γ-point phonons, permittivity and Born charges with their ground state (16 atoms, 4×4×4 k-mesh, further k-points of its own for the field's response): 2.1 min on 16 vCPUs (AMD EPYC).", "pydefect, finite-size charge corrections, 29 runs: 2 to 6 s each on 4 vCPUs (AMD EPYC), summing to 79 s.", "Its runs, timed or not, include those on the perfect crystal, and any on an element, but not those behind its hull of competing phases."]}}